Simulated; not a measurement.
{"film": "amorphous In–Ga–Zn oxide (In:Ga:Zn = 1:3:2)", "defect": "an oxygen vacancy", "method": "Plane-wave PAW DFT in VASP 6.6.1, with the potentials In_d, Ga_d_GW, Zn, O and H, at 450 eV, in a periodic amorphous cell of about 72 metal atoms, made self-consistent at the one k-point (¼, ¼, ¼). Each run begins with a rough one in PBEsol, which in a charged cell gives a BRMIX warning, as it starts from neutral atoms. Every run is a single point at a structure that r²SCAN relaxed in our DFT code, in a cell that a learned potential had quenched. A defect's structure is a minimum from a search about one site. It needn't be the lowest there, nor its charge the stable one. The cell has one defect for about 100 O, and a uniform background cancels any charge. Its O are matched to the perfect film's by the least movement, which also names any vacant site, and a distance from the defect is from the nearest of that site and its H. The O K edge is the absorption of X-rays by one O's 1s electron, in the dipole approximation, as the mean of three polarisations. The cell is made self-consistent, without spin, with a whole 1s electron or half of one taken from that O and from the cell, in the meta-GGA r²SCAN or LAK. With that density held, the empty levels are found at four special k-points. A line's energy is its level, plus the cost in total energy of the whole hole in the same functional, plus one constant for each method, which puts crystalline ZnO's highest peak at 537.6 eV, the median of seven published spectra, which span 1.1 eV. Lines are Gaussians, 1 eV wide at half height, and there are no vibrations or excitations of a second electron. Everything is for 528 to 548 eV. The edge is where the cross-section first reaches 0.25 Mb, the mean energy is weighted by it, and a peak is a maximum that stands out by 3% of the highest. An initial-state shift is the depth of r²SCAN's 1s level with no hole, less the mean in the perfect cell. For that, the levels of the half of the atoms that lie furthest from the defect are aligned with the perfect cell's. The O is the hydroxyl's, or at a vacancy the one within 4 Å whose level the vacancy changes most, up or down. It's compared with the O at the same site of the perfect film. A film's spectrum would be the mean over all its O. The initial-state shifts aren't corrected for the charged defect's periodic images or background. In, Ga and Zn count as bonded to O within 2.65, 2.35 and 2.5 Å, and to H within 2.45, 2.2 and 2.25, and H to O within 1.3.", "film's_making": "The film is modelled by 8 cubic, periodic and stoichiometric cells of 168 atoms, with no surface and no hydrogen of their own. A learned potential cooled each from a melt, at 10 K/ps from 1,900 to 700 K, at no pressure. r²SCAN relaxed the cells to zero pressure, though a cube keeps a shear stress of about 1 GPa, and aged them: it put a vacancy (neutral, and +2) or a proton at each O, or a hydride beside each metal atom, relaxed, undid that and relaxed again, and kept any form that was over 0.04 eV lower with no O–O or metal–metal bond. A wider search can still find lower ones. A sputtered or ALD film isn't made so, and its structure may differ.", "known_errors": "At three sites in r²SCAN with a whole hole, a 3×3×3 mesh in place of the four k-points changed the cross-section by 1% on average, and moved the edge and peaks by at most 0.1 eV, though a faint peak can come or go. No larger cell was tried, and no second code has repeated a spectrum.", "lab_check": "Six measured peaks of crystalline β-Ga₂O₃, In₂O₃ and Mg(OH)₂ were compared with our nearest ones. On the scale that we had fixed beforehand, from the highest peaks of ZnO and MgO, r²SCAN's with a whole hole were 1.0 eV off on average, or 30% of the peaks' spacing, which misses our bar of 15%. That matched different peaks of MgO, so after seeing the spectra we set the scale here on ZnO alone. On it the miss is 0.5 eV (15%) with a whole hole in either functional, which is no fresh test. Half a hole does as well on the oxides, but gives no separate first peak in the hydroxide. The heights weren't checked, and we found no measured spectrum of a film like these or of a defect.", "series": "O K edges: oxygen vacancies in amorphous In–Ga–Zn oxide (In:Ga:Zn = 1:3:2)", "cell": {"name": "cell 5, site 123", "atoms_with_no_defect": "In12 Ga36 Zn24 O96", "side_Å": 12.89, "film's_density_g/cm³": 5.48}, "charge": "+2", "metals_about_the_vacant_site_in_the_perfect_film": "InGa2", "atoms_within_4_Å_of_the_defect_or_described_below,_by_their_numbers_in_this_cell,_xyz_in_Å": "the vacant site: 0.00 0.00 0.00; Ga 15: 0.08 -2.18 -0.60; In 3: -1.58 -0.09 1.62; O 74: -0.96 -2.09 1.01; O 127: -1.81 1.72 0.61; O 126: 1.63 -2.14 0.60; O 113: 1.16 -1.54 -1.97; Ga 17: 2.68 -0.61 0.56; O 142: 2.15 0.65 1.80; O 125: -1.50 -2.08 -1.58; O 165: -2.00 0.91 -2.12; Ga 18: -2.73 -0.67 -1.51; Ga 34: -1.59 2.54 -1.11; O 118: 0.17 2.81 -1.55; O 144: -0.23 0.25 3.22; O 128: 3.26 0.26 -0.95; Zn 65: 2.07 0.01 -2.72; O 82: -3.61 -0.44 0.08; Ga 35: 1.57 -0.07 3.48", "O": "atom 74", "is": "the most changed O within 4 Å", "neighbours_(and_how_many_O_each_metal_has)": "Ga at 1.92 Å (4 O), Ga at 1.97 Å (4 O), In at 2.18 Å (5 O)", "from_the_defect_Å": 2.51, "in_the_perfect_film": "Ga at 1.88 Å (4 O), Ga at 1.96 Å (5 O), In at 2.20 Å (5 O), Zn at 2.37 Å (5 O)", "moved_from_there_Å": 0.18, "initial-state_shift_in_r²SCAN_eV": 0.77, "of_which_the_change_from_the_perfect_film_eV": 0.63, "absorption_in_the_perfect_film": {"cross-section_in_Mb_at_every_0.5_eV_from_528_eV": {"r²SCAN, whole hole": "0.00 0.00 0.00 0.00 0.00 0.00 0.02 0.07 0.18 0.39 0.73 1.06 1.10 0.98 0.83 0.72 0.78 0.83 0.66 0.50 0.47 0.50 0.52 0.61 0.70 0.73 0.74 0.71 0.66 0.59 0.52 0.47 0.38 0.30 0.29 0.31 0.32 0.30 0.30 0.32 0.33", "r²SCAN, half a hole": "0.00 0.00 0.00 0.00 0.00 0.01 0.05 0.11 0.21 0.36 0.63 0.92 1.06 1.05 0.92 0.84 0.97 0.97 0.75 0.66 0.65 0.60 0.59 0.65 0.73 0.79 0.86 0.91 0.87 0.79 0.74 0.63 0.48 0.39 0.38 0.38 0.35 0.35 0.36 0.36 0.39", "LAK, whole hole": "0.00 0.00 0.00 0.00 0.00 0.00 0.02 0.08 0.20 0.45 0.82 1.07 1.04 0.91 0.75 0.67 0.76 0.80 0.61 0.46 0.44 0.47 0.50 0.60 0.68 0.72 0.71 0.67 0.63 0.57 0.51 0.46 0.38 0.30 0.29 0.30 0.30 0.29 0.30 0.32 0.33"}, "peaks_in_eV_(and_Mb)": {"r²SCAN, whole hole": "533.8 (1.12), 536.4 (0.84), 540.9 (0.75)", "r²SCAN, half a hole": "534.2 (1.07), 536.2 (1.01), 541.5 (0.91)", "LAK, whole hole": "533.6 (1.09), 536.3 (0.81), 540.7 (0.73)"}, "edge_eV": {"r²SCAN, whole hole": 532.2, "r²SCAN, half a hole": 532.16, "LAK, whole hole": 532.12}, "mean_energy_eV": {"r²SCAN, whole hole": 538.7, "r²SCAN, half a hole": 539.01, "LAK, whole hole": 538.67}}, "absorption_with_the_defect": {"cross-section_in_Mb_at_every_0.5_eV_from_528_eV": {"r²SCAN, whole hole": "0.00 0.00 0.00 0.00 0.00 0.03 0.12 0.20 0.39 0.87 1.16 1.07 0.81 0.67 0.72 0.68 0.57 0.60 0.69 0.62 0.48 0.44 0.45 0.52 0.63 0.60 0.49 0.46 0.53 0.57 0.54 0.55 0.54 0.47 0.39 0.39 0.39 0.37 0.33 0.32 0.34", "r²SCAN, half a hole": "0.00 0.00 0.00 0.00 0.00 0.04 0.14 0.24 0.40 0.73 1.14 1.16 0.89 0.82 0.87 0.79 0.74 0.83 0.83 0.71 0.61 0.55 0.53 0.62 0.69 0.64 0.56 0.60 0.66 0.64 0.66 0.71 0.65 0.53 0.48 0.48 0.46 0.40 0.38 0.39 0.39", "LAK, whole hole": "0.00 0.00 0.00 0.00 0.01 0.06 0.16 0.22 0.52 0.98 1.08 0.90 0.69 0.65 0.70 0.65 0.57 0.62 0.66 0.56 0.44 0.41 0.43 0.52 0.62 0.57 0.47 0.45 0.52 0.56 0.54 0.53 0.51 0.44 0.38 0.38 0.38 0.36 0.32 0.32 0.34"}, "peaks_in_eV_(and_Mb)": {"r²SCAN, whole hole": "533.1 (1.17), 535.1 (0.72), 537.0 (0.69), 540.1 (0.64), 542.4 (0.57)", "r²SCAN, half a hole": "533.2 (1.22), 535.0 (0.87), 536.7 (0.85), 540.0 (0.69), 543.5 (0.71)", "LAK, whole hole": "532.8 (1.10), 535.0 (0.71), 536.9 (0.66), 540.1 (0.63), 542.4 (0.56)"}, "edge_eV": {"r²SCAN, whole hole": 531.73, "r²SCAN, half a hole": 531.52, "LAK, whole hole": 531.61}, "mean_energy_eV": {"r²SCAN, whole hole": 538.59, "r²SCAN, half a hole": 538.77, "LAK, whole hole": 538.54}}, "change_from_the_perfect_film_eV": {"edge": {"r²SCAN, whole hole": -0.47, "r²SCAN, half a hole": -0.63, "LAK, whole hole": -0.51}, "mean energy": {"r²SCAN, whole hole": -0.11, "r²SCAN, half a hole": -0.24, "LAK, whole hole": -0.13}}, "run_times": ["r²SCAN ground state, with core levels and field gradients, in VASP, 2 runs (167 to 168 atoms): 504 to 999 s each on 16 vCPUs (AMD EPYC, Intel Xeon).", "r²SCAN single point with a core hole, and its absorption at that density, in VASP, 2 runs (167 to 168 atoms): 1,460 to 2,525 s each on 16 vCPUs (AMD EPYC, Intel Xeon).", "r²SCAN single point with half a core hole, and its absorption at that density, in VASP, 2 runs (167 to 168 atoms): 1,635 to 2,540 s each on 16 vCPUs (Intel Xeon).", "LAK single point with a core hole, and its absorption at that density, in VASP, 2 runs (167 to 168 atoms): 2,408 to 2,522 s each on 16 vCPUs (AMD EPYC, Intel Xeon).", "LAK ground state, with core levels and field gradients, in VASP, 2 runs (167 to 168 atoms): 848 to 1,014 s each on 16 vCPUs (AMD EPYC, Intel Xeon)."]}